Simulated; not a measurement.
{"formula": "Ag7O8(NO3)", "space_group": "Fmm2", "property": "orbital make-up of the electronic states", "method": {"name": "r²SCAN, with Löwdin's projections of the states", "program": "our DFT code", "known_error": "In our tests on 61 crystals, our DFT code and VASP agreed within 0.05 eV on a centre and 1 point on a share nine times in ten, but another choice of orbitals often changes a share by 10 to 60% of itself, and typically moves a centre by 0.1 eV, or by 0.3 for an early metal's d and 0.7 for a metal's p."}, "notes": ["Our DFT code projects the states on free atoms' orbitals, made orthogonal by Löwdin's method, and our own script averages over energy, so counts and shares are approximate.", "A shell's centre is the mean energy of the middle 80% of its filled states, over all its element's atoms, and its marks are the means around their 10% and 90% points. Its count includes its share of the bonds, so a formally empty shell has one too.", "What a shell has below the lowest energy that is counted, as in the 2s bands of N, O and F, is left out, so its count can be short.", "Energies are from the Fermi level, and states are counted down to −12 eV. A shell may have gaps between its marks, so its centre is a mean and needn't be a level. Weight in a distant band can pull a mark far out, and the centre too.", "Densities of states are of both spins, and are converged to about 5%, except beside narrow peaks and in dips. Those at the Fermi level are averaged over about 0.1 eV, so beside a steep edge they take in its tail.", "The rest of the states lies in shells that aren't named, such as most elements' outer s, or in no orbital, as between the atoms. Most metals' empty p shells aren't projected on, so their neighbours' counts and shares take in part of that weight."], "caution": "The crystal's structure or ground state is in some doubt; see the notes after the results.", "structure": {"cell": {"a": 9.628, "b": 9.976, "c": 10.059}, "sites": [["Ag", "4a", 0, 0, 0], ["Ag", "8b", 0.25, 0.25, 0.0017], ["Ag", "8c", 0, 0.2469, 0.7479], ["Ag", "8d", 0.2467, 0, 0.2533], ["N", "4a", 0, 0, 0.5207], ["O", "4a", 0, 0, 0.6455], ["O", "8c", 0, 0.1091, 0.4599], ["O", "16e", 0.1427, 0.139, 0.1399], ["O", "16e", 0.145, 0.1391, 0.8628]], "relaxed_in": "r²SCAN", "starting_structure": "a calculated one from the Materials Project"}, "values": {"filled_shells": {"Ag 4d": {"electrons_per_atom": 9.3, "centre_eV": -4.1, "lower_mark_eV": -6.5, "upper_mark_eV": -1.9}, "N 2p": {"electrons_per_atom": 1.8, "centre_eV": -9.69, "lower_mark_eV": -9.9, "upper_mark_eV": -8.4}, "O 2p": {"electrons_per_atom": 4.8, "centre_eV": -4.07, "lower_mark_eV": -7.7, "upper_mark_eV": -1.5}}, "states_at_the_fermi_level_per_eV_per_atom": 0.4, "mean_states_per_eV_per_atom_in_ranges_from_the_fermi_level": {"−1.5 to 0 eV": 0.32, "−0.3 to 0 eV": 0.27, "0 to 0.3 eV": 0.52, "0 to 1.5 eV": 0.35}, "shares_at_the_fermi_level_percent": {"O 2p": 54, "Ag 4d": 40, "the rest": 6}, "states_at_the_fermi_level_per_eV_per_atom_of_its_element": {"Ag 4d": 0.43, "N 2p": 0.006, "O 2p": 0.37}}, "ground_state": {"method": "r²SCAN", "program": "our DFT code", "energy_above_hull_meV_per_atom": 2, "magnetic_order": "none"}, "notes_on_the_results": {"notes": ["Within 1.5 eV of the Fermi level the density of states, per eV and atom and averaged over about 0.1 eV, is highest (0.86) at −0.90 eV. It stays above half of that from −1.08 to −0.78 eV. Within 1.5 eV of the Fermi level it is lowest (0.025) at −0.60 eV.", "The remaining notes are on the crystal's structure and ground state.", "Learned potentials relaxed some other structures of this formula and put them higher, and DFT didn't calculate them, so one may still be lower.", "By the formula's charges, there are holes on its Ag or its anions, which r²SCAN may spread too far. So the real crystal may have moments or a gap, as most other salts with such holes do in our calculations."]}, "run_times": {"this_property": ["Our DFT code, r²SCAN single point with density of states (19 atoms, 7×7×7 k-mesh, 13×13×13 k-mesh for the density of states): 93 s on 16 vCPUs (AMD EPYC)."]}}